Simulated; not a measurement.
{"formula": "C24H32CoN10O10", "space_group": "P-1", "property": "Bader charges", "method": {"name": "r²SCAN+rVV10, with Bader's analysis of the density", "program": "our DFT code", "known_error": "In our tests on over 100 crystals, our DFT code's and VASP's mean charges of an element differed by 0.01 e in the median, and by about 0.3 e at most, in perchlorates, where our DFT code's match a calculation with all the electrons."}, "notes": ["Sites are numbered by element in the order of the structure's list, and are given only where an element's atoms differ by 0.05 e or more.", "A Bader charge is not an oxidation state: in a salt it's usually smaller, and in an alloy it also counts how the atoms share the space.", "Our own script averages the atoms' charges, and gives any maximum of the density on a bond between two like atoms of a non-metal or metalloid to those atoms.", "The remaining notes are on the crystal's structure and ground state.", "Without a U, the gap in r²SCAN+rVV10 of a compound with moments on an open d shell can be several times too narrow.", "r²SCAN+rVV10 can choose the wrong magnetic order, or give one to a crystal that really has none."], "caution": "Some of these results are doubtful; see the notes after them.", "structure": {"cell": {"a": 8.658, "b": 9.212, "c": 9.747, "alpha": 104.32, "beta": 101.46, "gamma": 106.99}, "sites": [["Co", "1a", 0, 0, 0], ["C", "2i", 0.0669, 0.5167, 0.3509], ["C", "2i", 0.1158, 0.5817, 0.731], ["C", "2i", 0.1405, 0.6749, 0.3567], ["C", "2i", 0.1662, 0.4511, 0.4273], ["C", "2i", 0.1979, 0.3845, 0.0605], ["C", "2i", 0.287, 0.8413, 0.0994], ["C", "2i", 0.3098, 0.7584, 0.4346], ["C", "2i", 0.3332, 0.544, 0.5035], ["C", "2i", 0.3377, 0.2348, 0.1062], ["C", "2i", 0.3613, 0.0906, 0.1165], ["C", "2i", 0.366, 0.4785, 0.1071], ["C", "2i", 0.4596, 0.9079, 0.1585], ["O", "2i", 0.0256, 0.9559, 0.7803], ["O", "2i", 0.1678, 0.7274, 0.7397], ["O", "2i", 0.2056, 0.5119, 0.7847], ["O", "2i", 0.2349, 0.2127, 0.7157], ["O", "2i", 0.2539, 0.1119, 0.4296], ["N", "2i", 0.1808, 0.2323, 0.0604], ["N", "2i", 0.226, 0.9562, 0.0735], ["N", "2i", 0.4063, 0.6946, 0.5062], ["N", "2i", 0.453, 0.3814, 0.1355], ["N", "2i", 0.4958, 0.9339, 0.8319], ["H", "2i", 0.0847, 0.0774, 0.297], ["H", "2i", 0.0687, 0.8673, 0.7592], ["H", "2i", 0.0687, 0.7334, 0.3015], ["H", "2i", 0.0902, 0.4171, 0.0263], ["H", "2i", 0.1139, 0.3308, 0.4309], ["H", "2i", 0.1589, 0.1317, 0.7443], ["H", "2i", 0.2073, 0.3095, 0.7423], ["H", "2i", 0.2055, 0.7188, 0.0737], ["H", "2i", 0.2419, 0.1435, 0.5296], ["H", "2i", 0.3686, 0.1823, 0.4385], ["H", "2i", 0.3695, 0.8815, 0.4394], ["H", "2i", 0.4112, 0.4957, 0.5661], ["H", "2i", 0.3735, 0.8494, 0.7958], ["H", "2i", 0.4315, 0.6024, 0.1214], ["H", "2i", 0.4157, 0.5863, 0.8342], ["H", "2i", 0.4469, 0.1413, 0.8052]], "relaxed_in": "r²SCAN+rVV10", "starting_structure": "a measured one from the Crystallography Open Database"}, "values": {"mean_charges_e": null}, "ground_state": {"method": "r²SCAN+rVV10", "program": "our DFT code", "energy_above_hull_meV_per_atom": 156, "magnetic_order": "ferromagnetic", "kind_of_order_is_decided_in_this_method": false}, "notes_on_the_results": {"notes": ["A run for this analysis departs from the ground state's: a moment differs by 2.00 μB. So one of the two isn't converged, or they are in different states. For that reason its figures, which follow, don't count as the crystal's values.", "Bader charges, in e, as each element's mean: Co +1.25, C +0.56, O −1.27, N −1.32 and H +0.35.", "Where an element's atoms differ, their charges by site are: C1 −0.03, C2 +1.74, C3 −0.02, C4 −0.02, C5 +0.47, C6 +0.46, C7 +0.55, C8 +0.55, C9 +1.10, C10 +1.11, C11 +0.40, C12 +0.37, N1 −1.27, N2 −1.27, N3 −1.32, N4 −1.37, N5 −1.36, H1 +0.65, H2 +0.64, H3 +0.08, H4 +0.07, H5 +0.09, H6 +0.63, H7 +0.63, H8 +0.07, H9 +0.63, H10 +0.62, H11 +0.09, H12 +0.07, H13 +0.56, H14 +0.12, H15 +0.56 and H16 +0.15.", "The atoms' regions have mean volumes, in Å³, of: Co 10.1, C 9.2, O 17.8, N 13.8 and H 4.0.", "The remaining notes are on the crystal's structure and ground state.", "Its volume ends 7% smaller than in the measured structure from which it began. The calculation leaves out thermal and zero-point expansion.", "The magnetic order is undecided, since the lowest states are too close to rank with confidence. The spins lie 8.7 Å or more apart and hardly couple, so they would be paramagnetic at all but the lowest temperatures."]}, "run_times": {"this_property": ["Our DFT code, r²SCAN+rVV10 single point with Bader charges (77 atoms, 64 k-points, spin-polarised): 5.8 min on 16 vCPUs (Intel Xeon)."]}}